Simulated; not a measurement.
{"formula": "BaPdHfSe3", "space_group": "Cmcm", "property": "Bader charges", "method": {"name": "r²SCAN, with Bader's analysis of the density", "program": "our DFT code", "known_error": "In our tests on over 100 crystals, our DFT code's and VASP's mean charges of an element differed by 0.01 e in the median, and by about 0.3 e at most, in perchlorates, where our DFT code's match a calculation with all the electrons."}, "notes": ["Sites are numbered by element in the order of the structure's list, and are given only where an element's atoms differ by 0.05 e or more.", "A Bader charge is not an oxidation state: in a salt it's usually smaller, and in an alloy it also counts how the atoms share the space.", "Our own script averages the atoms' charges, and gives any maximum of the density on a bond between two like atoms of a non-metal or metalloid to those atoms.", "The values leave out spin–orbit coupling."], "caution": "The crystal's structure or ground state is in some doubt; see the notes after the results.", "values": {"mean_charges_e": {"Ba": 1.42, "Pd": -0.22, "Hf": 2.06, "Se": -1.08}, "charges_of_unlike_sites_e": {"Se1": -1.03, "Se2": -1.11}, "mean_basin_volumes_Å3": {"Ba": 25.8, "Pd": 19.4, "Hf": 13.8, "Se": 28.4}}, "structure": {"cell": {"a": 4.011, "b": 14.12, "c": 10.19}, "sites": [["Ba", "4c", 0, 0.2482, 0.25], ["Pd", "4c", 0, 0.5396, 0.25], ["Hf", "4a", 0, 0, 0], ["Se", "4c", 0, 0.9271, 0.25], ["Se", "8f", 0, 0.369, 0.5388]], "relaxed_in": "r²SCAN", "starting_structure": "a calculated one from the Alexandria database"}, "ground_state": {"method": "r²SCAN", "program": "our DFT code", "energy_above_hull_meV_per_atom": 98, "magnetic_order": "none"}, "notes_on_the_results": {"notes": ["The remaining notes are on the crystal's structure and ground state.", "In r²SCAN, a gap as narrow as this crystal's is often half the real one, or less."]}, "run_times": {"this_property": ["Our DFT code, r²SCAN single point with Bader charges (12 atoms, 144 k-points): 54 s on 4 vCPUs (Intel Xeon)."]}}